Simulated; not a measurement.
{"formula": "RbK2Mn2F7", "space_group": "I4/mmm", "property": "magnetic ordering temperature, exchange couplings and magnons", "method": {"name": "r²SCAN+U (U = 1.7 eV on Mn) fit to collinear orders' energies, with a classical Monte Carlo", "program": "The DFT code and UppASD 6.0.2", "known_error": "On oxides and fluorides with a U it was mostly too low, and came within a quarter of the measured ordering temperature for 7 of 9 in our first test but only 1 of 11 in a second, where it gave 0.1 to 2 times the measured one, and it was far too high for a ferromagnetic iodide."}, "notes": ["The couplings are from the energies of collinear orders, with the relaxed crystal held. 13 runs were made, in cells of up to 24 atoms. The k-meshes have 32 to 64 points.", "The Curie–Weiss temperature is much rougher than an ordering temperature, and can have the wrong sign where couplings compete.", "A coupling's neighbours are the number of such pairs that an atom of its first site has, on average.", "With the same couplings, quantum spins S would have mean-field and Curie–Weiss temperatures (S + 1)/S times as large as these classical ones.", "With a U the couplings and magnons may still be too strong. Classical spins order too low, which can hide that in the temperature.", "The remaining notes are on the crystal's structure and ground state.", "In our tests on five chlorides and bromides, the gap in r²SCAN with a U was up to 1.5 eV too narrow. We have tested no fluoride, whose gap may be several eV too narrow.", "r²SCAN+U can choose the wrong magnetic order, or give one to a crystal that really has none."], "caution": "Some of these results are doubtful; see the notes after them.", "structure": {"cell": {"a": 4.213, "c": 21.635}, "sites": [["Rb", "2a", 0, 0, 0], ["K", "4e", 0, 0, 0.1855], ["Mn", "4e", 0, 0, 0.4008], ["F", "2b", 0, 0, 0.5], ["F", "4e", 0, 0, 0.3044], ["F", "8g", 0, 0.5, 0.0986]], "relaxed_in": "r²SCAN+U (U = 1.7 eV on Mn)", "starting_structure": "a calculated one from the Materials Project"}, "values": {"neel_temperature_K": 51, "mean_field_temperature_K": 97, "curie_weiss_temperature_K": -103, "model_keeps_the_order": true, "magnon_bandwidth_meV": 9.9, "fastest_magnon_speed_km_per_s": 4.1, "mean_spins_with_what_they_induce_μB": {"Mn": 5.0}, "chief_couplings": [{"pair": "Mn–Mn", "distance_Å": 4.21, "neighbours": 4, "spins": "opposed", "J_meV": -5.41}, {"pair": "Mn–Mn", "distance_Å": 4.29, "neighbours": 1, "spins": "opposed", "J_meV": -4.14}, {"pair": "Mn–Mn", "distance_Å": 5.96, "neighbours": 4, "spins": "parallel", "J_meV": -0.1}, {"pair": "Mn–Mn", "distance_Å": 6.02, "neighbours": 4, "spins": "parallel", "J_meV": -0.1}]}, "ground_state": {"method": "r²SCAN+U", "program": "dft", "energy_above_hull_meV_per_atom": 0, "magnetic_order": "antiferromagnetic"}, "notes_on_the_results": {"notes": ["They are fitted to E = −Σ J e·e over pairs of unit vectors, so a positive J favours parallel spins. There are 6 couplings, out to 7.3 Å, which take in those of longer bonds. Of the couplings, 2 are too small to tell from none, and taken as none. The fit misses the energies by 0.02 meV per spin, where those energies span 26 meV per spin.", "All of one atom's couplings add up to: Mn +25.0 meV. In such a sum each counts as positive where it favours this order. In the model, parallel spins lie 26 meV per spin above this order, with the structure held.", "In the model this order is stable against every small turn, so no spiral, canting or other order lies lower.", "In one direction its order has next to no stiffness, since its layers or chains are hardly coupled or since couplings cancel, and a lone layer or chain of such spins never quite orders. So the Monte Carlo's figure is only an estimate: the temperature at which the order spreads across the finite sample that was simulated, or across one of its layers. Whether and where the real crystal orders would depend on its anisotropy and on quantum fluctuations, which are left out.", "The magnons are from linear spin-wave theory without anisotropy. The long waves' speed in the slowest direction couldn't be settled."]}, "run_times": {"this_property": ["r²SCAN+U single point, 9 runs (spin-polarised): from 9 s (12 atoms, 64 k-points) to 32 s (24 atoms, 32 k-points) on 4 vCPUs (AMD EPYC), summing to 2.8 min.", "r²SCAN+U single point, 4 runs (24 atoms, 36 k-points, spin-polarised): 9 to 14 s each on 16 vCPUs (AMD EPYC), summing to 46 s.", "UppASD, classical Heisenberg Monte Carlo temperature scan with the model's ground state and spin waves (4 spins and 26 couplings per cell, supercells of some thousands of spins): 54 s on 16 vCPUs (AMD EPYC).", "Together these used 38 vCPU-minutes."]}}